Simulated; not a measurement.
{"fragment": "OSiO", "formula": "SiO2", "face": "CoAl(110)", "about": "Part of a survey of atoms and small clusters of C, B, Si and P, some with N or O, which a precursor or co-reactant might leave in the thermal atomic layer deposition of CoAl on itself. The slab was cut from the crystal at rev-vdW-DF2's lattice (a = 2.839 Å), and is 6.2 Å thick, with its lowest 50% of atoms held and Al and Co outermost. It's the face that NiAl and RhAl have lowest in rev-vdW-DF2, and its surface energy is 5% above that of CoAl's own lowest, (210), at the middle of the film's range of chemical potentials. In rev-vdW-DF2's tests of this slab with Cl, CO and an adatom, a finer k-mesh than the energies' moved an energy of adsorption by up to 0.02 eV (0.8%), a wider cell (where the site was the same) by 0.006 eV (0.3%), and more held layers by 0.04 eV (1.9%), where the percentages are of those energies' mean size. The clean slab has no moment in rev-vdW-DF2, but r²SCAN+rVV10 has a magnetic state that is 41 meV an atom lower, which isn't used.", "method": "Plane-wave PAW DFT. rev-vdW-DF2 made the structures and vibrations, from starts that learned potentials proposed, and r²SCAN+rVV10, optB88-vdW and RPBE are single points on those structures. optB88-vdW is close kin to rev-vdW-DF2, so their agreement shows little, and RPBE has no dispersion, so it binds large fragments too weakly. A star marks what is adsorbed. Each fragment is alone in its cell on a clean face, where a film that grows is crowded and rough. Energies are electronic, with no zero-point energy unless they say so. The slab is Al32Co32, with its lowest 32 atoms held, in a cell of 0.91 nm² by 22.5 Å, with a dipole correction. Its k-mesh is 2×2 shifted for structures and 3×3 shifted for energies, which are extrapolated from a Gaussian smearing of 0.2 eV. Each energy had a search for lower electronic states. rev-vdW-DF2's also tested for a magnet, and the other methods have spin only where it found one. Free molecules and solids were relaxed in rev-vdW-DF2 too, in cells and meshes of their own, and each method has one cutoff for them and the slab. Atoms count as bonded within 1.22 times the sum of their covalent radii plus 0.1 Å, and hollows of different stacking aren't told apart. Wavenumbers are with the slab held still, so by the reduced mass the stretch of a bond to one of its atoms is too low, by up to about half where that atom is much the lighter.", "search": "The learned potential PET-MAD relaxed 112 starts, which were made by docking it at random sites. It then tried 64 changes to the lowest. Another learned potential relaxed 144 more starts. DFT relaxed 5 of the proposed structures.", "known_errors": ["Against 9 binding energies of H, O and small molecules on Ru, Rh and Ir, derived from measurements, the mean absolute error was 0.33 eV (29% of the mean size) in rev-vdW-DF2, 0.49 (43%) in r²SCAN+rVV10, 0.33 (29%) in optB88-vdW and 0.29 (25%) in RPBE. In rev-vdW-DF2, all of them were too strong. RPBE's error is mostly that of NH₃ and two alkanes, which it binds too weakly or not at all. In rev-vdW-DF2, 7 differences between them of over 0.2 eV (0.61 on average) were 25% off, and 100% had the right sign. So rev-vdW-DF2 missed our pass mark (0.2 eV and 25%, with differences under 50% off and 85% right in sign). Trends between faces are barely tested. No measured case had a halogen, a precursor or a large ligand, or was on Mo or a compound.", "No measured case had B, Si, P, a bare cluster or a C–C scission, and the error in an energy of formation grows with each atom.", "A random 75 early fragments were searched again, about three times as hard and from another seed. In rev-vdW-DF2 that found a state over 0.1 eV lower (3% of a mean formation energy) in 6 of them, by at most 0.8 eV. The larger ones among them had had about 50 to 65 starts on PET-MAD, where later ones have 112."], "formation_energy_eV": {"reaction": "2 H2O(g) + SiH4(g) → OSiO* + 4 H2(g)", "rev-vdW-DF2": -2.4, "r²SCAN+rVV10": -2.32, "optB88-vdW": -2.58, "RPBE": -1.51, "range": "1.07 eV, 49% of their mean size (0.26 eV without RPBE)", "signs": "agree"}, "in_rev-vdW-DF2": {"bonded": "O to 1 Al (×2); Si to 2 Al and 2 Co", "bonds_to_the_slab_Å": {"O1–Al(s)": [1.87], "Si2–Co(s)": [2.15, 2.59], "Si2–Al(s)": [2.55, 2.55], "O3–Al(s)": [1.87]}, "own_bonds_Å": {"O1–Si2": 1.61, "Si2–O3": 1.61}, "bader_charge_e": -1.21, "bader_charges_e": {"O1": -1.6, "Si2": 1.98, "O3": -1.6}, "work_function_eV": {"clean": 5.0, "with_it": 5.48}, "d_band_centre_of_the_bonded_atoms_when_clean_eV": -0.72, "largest_move_of_a_slab_atom_Å": 0.44, "poses_and_their_eV_above_it_on_the_structures_mesh": [["O to 1 Al (×2); Si to 2 Al and 2 Co", 0.0], ["O to 1 Al (×2); Si to 2 Al and 2 Co", 0.02], ["O to 2 Al and 1 Co (×2); Si to 2 Al and 2 Co", 0.04], ["O to 2 Al and 1 Co; Si to 2 Al and 2 Co", 0.55]], "structure_Å": "O1 0.00 0.00 2.12; Si2 -0.88 1.27 1.64; O3 -2.37 1.67 2.11; Al(s) 0.66 -0.34 0.40; Al(s) -2.91 2.19 0.40; Co(s) -1.91 -0.19 -0.23; Co(s) -0.29 2.11 -0.25"}, "run_times": ["a search for a fragment's poses with the learned potential PET-MAD (67 atoms): 339 s on 16 vCPUs (AMD EPYC).", "relaxations with a learned potential, and not DFT (67 atoms): 13 s on one shared H100.", "rev-vdW-DF2 relaxation of a slab, 6 runs (64 to 67 atoms): 17 to 82 s each on 16 vCPUs (AMD EPYC, Intel Xeon).", "rev-vdW-DF2 single point on a slab, with a search for lower electronic states, 3 runs (64 to 67 atoms): 11 to 226 s each on 16 vCPUs (AMD EPYC).", "r²SCAN+rVV10 single point on a slab, with a search for lower electronic states, 2 runs (64 to 67 atoms): 62 to 238 s each on 16 vCPUs (AMD EPYC, Intel Xeon).", "optB88-vdW single point on a slab, with a search for lower electronic states, 2 runs (64 to 67 atoms): 23 to 51 s each on 16 vCPUs (AMD EPYC, Intel Xeon).", "RPBE single point on a slab, with a search for lower electronic states, 2 runs (64 to 67 atoms): 15 to 26 s each on 16 vCPUs (AMD EPYC, Intel Xeon).", "rev-vdW-DF2 force constants of an adsorbate by finite differences in the DFT code (67 atoms): 406 s on 16 vCPUs (Intel Xeon)."]}